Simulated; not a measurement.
{"formula": "VCoIr", "space_group": "P6_3/mmc", "property": "electric field gradients and quadrupole couplings", "method": {"name": "r²SCAN", "program": "dft", "known_error": "These runs use the DFT code's usual PAW data, as the ground state did."}, "notes": ["The gradients are for atoms at rest. Vzz is the tensor's principal value of largest size. A coupling is the size of eQVzz/h, for the isotope's tabulated quadrupole moment Q (Stone, IAEA, INDC(NDS)-0833, 2021).", "Spin–orbit coupling is left out, which can move the gradients at and beside Ir. In our tests it moved some heavy elements' by next to nothing, and Bi's in Bi₂Se₃ by over half.", "The gradients are those of the magnetic state, whose order, uneven filling of the orbitals or slight distortion can give a site a gradient or an asymmetry that the structure's symmetry forbids. Where it makes a site's atoms differ, the largest is given. An NQR line leaves out the hyperfine field of that order, which would split it.", "The remaining notes are on the crystal's structure and ground state.", "r²SCAN puts the magnetic metals Cr, Fe and Co too low in energy beside many of their compounds, so one that has been made can seem unstable, most of all where that element is among its competing phases.", "r²SCAN can give a metal moments that are too large, or that the real one lacks, and can choose the wrong order."], "caution": "Some of these results are doubtful; see the notes after them.", "values": {"sites": {"V": {"Vzz_1e21_V_per_m2": 3.16, "asymmetry": 0.0, "isotope": "51V", "quadrupole_coupling_size_MHz": 3.97, "highest_NQR_line_MHz": 0.85}, "Co": {"Vzz_1e21_V_per_m2": 5.18, "asymmetry": 0.0, "isotope": "59Co", "quadrupole_coupling_size_MHz": 52.6, "highest_NQR_line_MHz": 11.3}, "Ir": {"Vzz_1e21_V_per_m2": -15.1, "asymmetry": 0.0, "Vzz_axis": "along c (towards a neighbouring Ir)", "isotope": "191Ir", "quadrupole_coupling_size_MHz": 297, "highest_NQR_line_MHz": 149}}}, "structure": {"cell": {"a": 4.064, "c": 5.248}, "sites": [["V", "2c", "1/3", "2/3", 0.25], ["Co", "2d", "1/3", "2/3", 0.75], ["Ir", "2a", 0, 0, 0]], "relaxed_in": "r²SCAN", "starting_structure": "a calculated one from the Alexandria database"}, "ground_state": {"method": "r²SCAN", "program": "dft", "energy_above_hull_meV_per_atom": 47, "magnetic_order": "antiferromagnetic"}, "notes_on_the_results": {"notes": ["By Löwdin's projections in the DFT code, Ir's d orbitals hold 7.97 electrons, and dxy + dx²−y² − (dxz + dyz)/2 − dz² is +0.04, with z along the axis of Vzz. These counts move charge from anions to cations, so they compare only between sites with like neighbours, and to about 0.03 electron. A positive imbalance makes Vzz more positive, but uneven p orbitals, which aren't counted, often outweigh it.", "The gradient at Ir is less sure than the known error says.", "At V and Co, a coarser mesh of k-points may change the gradient by up to a quarter, or by 0.04 × 10²¹ V/m² where it is small."]}, "run_times": {"this_property": ["r²SCAN single point with electric field gradients (6 atoms, 6,400 k-points, spin-polarised): 6.0 min on 4 vCPUs (Intel Xeon).", "r²SCAN single point with electric field gradients on a coarser k-mesh as a check (6 atoms, 3,072 k-points, spin-polarised): 99 s on 4 vCPUs (Intel Xeon).", "r²SCAN single point (6 atoms, 1,440 k-points, spin-polarised): 1.7 min on 4 vCPUs (AMD EPYC).", "Together these used 38 vCPU-minutes."]}}